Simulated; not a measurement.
{"formula": "C11H16Cl3N5Pd", "space_group": "P-1", "property": "point defect", "of": {"defect": "Br on Cl's site", "site": ["Cl", "2i", 0.2847, 0.1676, 0.5342]}, "method": {"name": "DD-RSH-CAM supercell at one k-point, with the atoms held where r²SCAN+rVV10 left them after a search in PBEsol, and corrected for its size", "program": "VASP 6.6.1, with our DFT code for the band gap and the permittivities, and pydefect 0.10.1 for the correction"}, "notes": ["Charges from +2 to −2 were calculated, in a supercell of 144 atoms whose images lie 11.0 Å apart. There, at one mean-value k-point, away from Γ, VASP relaxed 17 defect structures with PBEsol, and then, with r²SCAN+rVV10, the best at each charge that the defect held. A relaxation stops, often at its first step in the second functional, once it is predicted to gain under 4 meV more in the first or 8 meV in the second, and that gain is counted. One that runs out of steps may have up to 50 meV left. The size correction (after Kumagai and Oba) uses a static permittivity of 3.1 to 4.5 by axis. Of three sites it is on the one that is lowest at a charge of 0, by 0.06 and 0.17 eV in PBEsol. Its other charges were started only there, and on another site its levels may differ.", "VASP then ran DD-RSH-CAM on one of the defect's structures and on the perfect cell, with the atoms held. Those are the states that were stable in r²SCAN or might become so, and the hybrid hasn't tested any other charge. The valence-band top is the perfect cell's highest level, moved by r²SCAN's step from its k-point to the true top, and the gap of 5.8 eV is DD-RSH-CAM's by our DFT code. DD-RSH-CAM's share of exact exchange falls from 100% at short range to 32% at long range, which is the inverse of the crystal's electronic permittivity, and is half way between at 0.4 Å. Where a band edge is made of d levels whose shell isn't full, DD-RSH-CAM's gap can be far too wide: by 1 to 3 eV in the monoxides from MnO to NiO (Liu et al., 2020, J. Phys.: Condens. Matter 32, 015502). In our tests it is 0.7 eV too wide in TiO₂, whose shell is empty, and in LiCoO₂, whose cobalt has no moment, it is 6.5 eV where HSE06 gives 4.2.", "An electron that might trap itself beside it wasn't sought. Only the nearest neighbours are listed, so longer bonds may be left out.", "The remaining notes are on the crystal's structure and ground state.", "In a crystal of molecules, the gap in r²SCAN+rVV10 was typically 35 to 45% narrower than by G₀W₀ in our tests."], "caution": "Some of these results are doubtful; see the notes after them.", "values": {"host_band_gap_eV": 5.82, "stable_charges": [0], "transition_levels": []}, "structure": {"cell": {"a": 8.2, "b": 8.446, "c": 11.504, "alpha": 79.25, "beta": 67.91, "gamma": 82.27}, "sites": [["Pd", "2i", 0.1022, 0.3167, 0.4334], ["C", "2i", 0.0083, 0.2031, 0.9653], ["C", "2i", 0.0507, 0.2225, 0.0675], ["C", "2i", 0.0933, 0.2885, 0.8464], ["C", "2i", 0.1764, 0.3273, 0.0528], ["C", "2i", 0.2137, 0.5765, 0.6358], ["C", "2i", 0.2132, 0.4005, 0.8312], ["C", "2i", 0.2547, 0.4183, 0.9352], ["C", "2i", 0.2668, 0.7812, 0.444], ["C", "2i", 0.3538, 0.8976, 0.1489], ["C", "2i", 0.378, 0.9776, 0.2492], ["C", "2i", 0.461, 0.9243, 0.8058], ["N", "2i", 0.0506, 0.5617, 0.6541], ["N", "2i", 0.1038, 0.803, 0.4496], ["N", "2i", 0.2973, 0.4944, 0.7135], ["N", "2i", 0.3174, 0.6767, 0.5346], ["N", "2i", 0.4004, 0.8562, 0.3515], ["H", "2i", -0.0138, 0.4863, 0.733], ["H", "2i", 0.088, 0.8803, 0.0228], ["H", "2i", 0.0835, 0.8863, 0.3799], ["H", "2i", 0.0711, 0.2626, 0.765], ["H", "2i", 0.2119, 0.3395, 0.1323], ["H", "2i", 0.2454, 0.8181, 0.1894], ["H", "2i", 0.2618, 0.0589, 0.2904], ["H", "2i", 0.3496, 0.5035, 0.9235], ["H", "2i", 0.3284, 0.9898, 0.0765], ["H", "2i", 0.3421, 1.0026, 0.8446], ["H", "2i", 0.4186, 0.5292, 0.7009], ["H", "2i", 0.4427, 0.6861, 0.5293], ["H", "2i", 0.4471, 0.8668, 0.733], ["H", "2i", 0.4737, 0.8241, 0.1039], ["H", "2i", 0.4732, 0.8301, 0.8817], ["H", "2i", 0.4835, 0.151, 0.6345], ["Cl", "2i", 0.0538, 0.889, 0.7851], ["Cl", "2i", 0.2847, 0.1676, 0.5342], ["Cl", "2i", 0.3294, 0.4635, 0.284]], "relaxed_in": "r²SCAN+rVV10", "starting_structure": "a measured one from the Crystallography Open Database"}, "ground_state": {"method": "r²SCAN+rVV10", "program": "our DFT code", "energy_above_hull_meV_per_atom": 199, "magnetic_order": "none"}, "notes_on_the_results": {"notes": ["The defect is neutral at every Fermi level, with no level found in the gap. No positive state was found to be stable in the gap. No negative state was found to be stable in the gap.", "Counting from the valence-band top, the study from r²SCAN+rVV10's energies, in HSE06's gap of 3.9 eV, has no level in the gap.", "At a charge of 0, it has 3 H at 2.36 to 2.87 Å and 1 Pd at 2.44 Å, where Cl had 3 H at 2.30 to 2.77 Å and 1 Pd at 2.33 Å.", "At a charge of 0, DD-RSH-CAM leaves a force of 0.8 eV/Å, net of any in the perfect cell, on an atom, so that state might gain up to some tenths of an eV by relaxing.", "The remaining notes are on the crystal's structure and ground state.", "Its volume ends 7% smaller than in the measured structure from which it began. The calculation leaves out thermal and zero-point expansion."], "on_the_method": {"known_error": "This sort of defect wasn't checked systematically, but donors' levels deeper than 0.1 eV were 0.4 eV from measured ones on average, and anion vacancies' 0.2 eV."}}, "run_times": {"this_property": ["Our DFT code, r²SCAN DFPT permittivity and Born charges with their ground state (72 atoms, 24 k-points, further k-points of its own for the field's response): 71 s on 16 vCPUs (Intel Xeon).", "Our DFT code, RPA@r²SCAN dielectric matrix at one q-point with its ground state (72 atoms, 1 k-point, 3,018 empty bands, 100 eV screening cutoff): 2.7 min on 16 vCPUs (Intel Xeon).", "Our DFT code, DD-RSH-CAM single point (72 atoms, 12 k-points): 5.2 min on 32 vCPUs (Intel Xeon).", "Our DFT code, DD-RSH-CAM's screened stand-in single point with band energies (72 atoms, 12 k-points, bands at 3 k-points): 6.7 min on 32 vCPUs (Intel Xeon).", "Our DFT code, r²SCAN single point, 2 runs (72 atoms): 17 s (18 k-points) and 48 s (72 k-points) on 16 vCPUs (Intel Xeon).", "Our DFT code, r²SCAN single point with band energies, 4 runs (72 atoms): from 16 s (36 k-points, bands at 4 k-points) to 73 s (18 k-points, bands at 60 k-points) on 16 vCPUs, summing to 3.2 min.", "Our DFT code, HSE06 single point with band energies (72 atoms, 12 k-points, bands at 3 k-points): 5.2 min on 32 vCPUs (Intel Xeon).", "Our DFT code, r²SCAN DFPT Γ-point phonons, permittivity and Born charges with their ground state (72 atoms, 24 k-points, further k-points of its own for the field's response): 7.3 min on 16 vCPUs (Intel Xeon).", "pydefect, finite-size charge corrections, 12 runs: 2 to 4 s each on 4 vCPUs (Intel Xeon), summing to 27 s.", "Its runs, timed or not, include those on the perfect crystal, and the semilocal search for the defect's structures."]}}